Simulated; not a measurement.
{"formula": "CuPtTe4", "space_group": "P2/m", "property": "orbital make-up of the electronic states", "method": {"name": "r²SCAN+rVV10, with Löwdin's projections of the states", "program": "our DFT code", "known_error": "In our tests on 61 crystals, our DFT code and VASP agreed within 0.05 eV on a centre and 1 point on a share nine times in ten, but another choice of orbitals often changes a share by 10 to 60% of itself, and typically moves a centre by 0.1 eV, or by 0.3 for an early metal's d and 0.7 for a metal's p."}, "notes": ["Our DFT code projects the states on free atoms' orbitals, made orthogonal by Löwdin's method, and our own script averages over energy, so counts and shares are approximate.", "A shell's centre is the mean energy of the middle 80% of its filled states, over all its element's atoms, and its marks are the means around their 10% and 90% points. Its count includes its share of the bonds, so a formally empty shell has one too.", "Energies are from the Fermi level, and states are counted down to −12 eV, or −17 for Te 5s and Te 5p. A shell may have gaps between its marks, so its centre is a mean and needn't be a level. Weight in a distant band can pull a mark far out, and the centre too.", "Densities of states are of both spins, and are converged to about 5%, except beside narrow peaks and in dips. Those at the Fermi level are averaged over about 0.1 eV, so beside a steep edge they take in its tail.", "The rest of the states lies in shells that aren't named, such as most elements' outer s, or in no orbital, as between the atoms. Most metals' empty p shells aren't projected on, so their neighbours' counts and shares take in part of that weight.", "These states are calculated without spin–orbit coupling, which would split Pt 5d and Te 5p."], "values": {"filled_shells": {"Cu 3d": {"electrons_per_atom": 9.6, "centre_eV": -3.37, "lower_mark_eV": -4.3, "upper_mark_eV": -2.3}, "Pt 5d": {"electrons_per_atom": 8.8, "centre_eV": -4.3, "lower_mark_eV": -5.9, "upper_mark_eV": -2.3}, "Te 5s": {"electrons_per_atom": 1.9, "centre_eV": -11.62, "lower_mark_eV": -12.9, "upper_mark_eV": -6.8}, "Te 5p": {"electrons_per_atom": 4.2, "centre_eV": -3.32, "lower_mark_eV": -6.0, "upper_mark_eV": -0.7}}, "states_at_the_fermi_level_per_eV_per_atom": 0.53, "mean_states_per_eV_per_atom_in_ranges_from_the_fermi_level": {"−1.5 to 0 eV": 0.51, "−0.3 to 0 eV": 0.45, "0 to 0.3 eV": 0.57, "0 to 1.5 eV": 0.51}, "shares_at_the_fermi_level_percent": {"Te 5p": 79, "Cu 3d": 11, "Pt 5d": 5, "Te 5s": 2, "the rest": 3}, "states_at_the_fermi_level_per_eV_per_atom_of_its_element": {"Cu 3d": 0.35, "Pt 5d": 0.14, "Te 5s": 0.015, "Te 5p": 0.63}}, "structure": {"cell": {"a": 6.419, "b": 4.026, "c": 6.884, "beta": 119.07}, "sites": [["Cu", "1a", 0, 0, 0], ["Pt", "1h", 0.5, 0.5, 0.5], ["Te", "2m", 0.4616, 0, 0.2275], ["Te", "2n", 0.0248, 0.5, 0.2828]], "relaxed_in": "r²SCAN+rVV10", "starting_structure": "a calculated one from the Alexandria database"}, "ground_state": {"method": "r²SCAN+rVV10", "program": "our DFT code", "energy_above_hull_meV_per_atom": 76, "magnetic_order": "none"}, "notes_on_the_results": {"notes": ["Within 1.5 eV of the Fermi level the density of states, per eV and atom and averaged over about 0.1 eV, is highest (0.65) at the lower end of that range. Within 1.5 eV of the Fermi level it is lowest (0.44) at −0.15 eV."]}, "run_times": {"this_property": ["Our DFT code, r²SCAN+rVV10 single point with density of states (6 atoms, 324 k-points, 2,112-point k-mesh for the density of states): 26 s on 16 vCPUs (Intel Xeon)."]}}